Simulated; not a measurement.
{"property": "capture of carriers at a defect's level", "host": "bixbyite In₂O₃", "formula": "In2O3", "space_group": "Ia-3", "defect": "Bi on a site of In", "symbol": "Bi_In", "level": "(+2/+1)", "lies_on": "site 2 of In's 2 kinds (6 O at a mean 2.19 Å in the crystal)", "series": ["Capture at the levels of Bi_In in bixbyite In₂O₃", "Capture at the (+2/+1) level of Bi_In in bixbyite In₂O₃, alone and with a neighbouring defect", "Capture at the (+2/+1) level of defects on a site of In in bixbyite In₂O₃", "Capture at the (+2/+1) level of Bi on a cation's site, in several hosts"], "method": "Every value is calculated by DFT, and not measured, in our plane-wave PAW DFT code. Each is under its method's name: the screened hybrid HSE06; DD-r²SCAN, which is r²SCAN with a share of 1/ε∞ = 0.232 of unscreened exact exchange; the middle-range hybrid HISS; or plain r²SCAN, whose gap is too narrow. The cell has 160 sites, on r²SCAN's lattice, with one mean-value k-point and smooth cutoffs centred on 510 eV (HSE06 and HISS) and 540 eV (DD-r²SCAN and r²SCAN). Each charge's start came from a search of many sites, shapes and spins in r²SCAN and HSE06. HSE06 relaxed those starts. To find two states that a downhill path joins, one charge's structure is then given the other charge and relaxed. Each method relaxed both states at those spins, and followed each along the line through the minima, with closed shells kept unpolarised. Lower electronic states were searched for at both minima's structures, and not at the other points. The points take a looser SCF tolerance than the default, which moved a test's energy by under 0.2 meV. Where the carrier leaves its orbital on the defect, the difference of the two curves is extended as a straight line. Levels have Kumagai and Oba's correction (Phys. Rev. B 89, 195205), and count from that method's own band edges. The ions beyond the cell are added, as a second vibration that a point charge displaces, to the relaxation energies, Huang–Rhys factors, light, barriers and cross-sections. Cross-sections follow Alkauskas, Yan and Van de Walle (Phys. Rev. B 90, 075202), on each method's anharmonic curves. All take HSE06's electron–phonon coupling with the bands within 26 meV of the edge, uncorrected for the cell's charge, and a point charge's Sommerfeld factor at HSE06's harmonic mean mass. That analysis is by our own code. There is no spin–orbit coupling, dispersion term, vibrational entropy or narrowing of the gap by vibrations.", "lab_check": {"result": "This kind missed most of the marks that were set before it was compared with measurements. Only its levels passed. The figures are HSE06's, mostly for Si, Ge and GaN, and no gate oxide or silicon nitride was checked.", "levels": "Passed in HSE06 and DD-r²SCAN, and missed in the other two. 55 of 57 were found, and missed by 0.13 eV on average (10% of the gap), and by up to 0.67. DD-r²SCAN's missed by 0.13, HISS's by 0.18 and r²SCAN's by 0.28. Differences within a host missed by 0.14 eV, which is 90% of their mean size, though those over 0.2 eV had the right sign in 93% of pairs. The only three in oxides (Ga₂O₃ and ZnO) were all about 0.4 eV too shallow (34 to 71% of their depth). HSE06's gaps of GaN and AlN are 8% too narrow, and the other hybrids' 5 to 16% too wide. Oxides' gaps may be further off.", "relaxation_energies": "Missed. 20 were too large by 0.17 eV on average (53% of the measured mean), as an offset and not a factor, and the other hybrids' were larger still. In GaN about 0.07 eV of that comes from how the measured ones are defined. Changes within a host were good to 28%, and those over 0.1 eV had the right sign in 96% of pairs. Ten phonon energies were 37% too low, largely as they leave out the ions beyond the cell.", "light": "Missed. All 16 energies were too low, by 0.45 eV on average (17%; DD-r²SCAN's missed by 12% and HISS's by 11%) and by up to 1.3 in ZnO, though changes over 0.2 eV within a host all had the right sign. Ten widths in GaN were within 11% on average, but their order was unreliable.", "cross_sections": "Missed badly. 30 of 44 got a value. The 16 that release under three times their relaxation energy were off by a median factor of 10, and by up to 10⁵. The other 14 were off by a median factor of about 6,000, and by up to 10¹⁰ or more, nearly all too low, as were all 7 at attractive centres.", "barriers": "Missed. The cross-sections' own had a value for only 11, which missed by 0.02 eV on average, or as much as their size. Of the 16 classical barriers on the curves, 8 were under 0.1 eV, and the rest were 0.12 to 2.3 eV. So a high barrier or a small cross-section here doesn't show that the real capture is slow."}, "known_error": "A random sample, of 69 levels of 25 defects, was repeated in HSE06 in a cell about twice as large, at one k-point. In gaps over 2 eV the levels moved by 0.3% of the gap on average, the relaxation energies by 1.5% of their mean and the barriers by 5% of theirs. In narrower gaps those were 1.3%, 7% and 27%, the last mostly in a few cases. Cross-sections typically moved under twofold, but at worst by over 10⁵ (in Ge). By the later, fuller set of those repeats, about one in nine distances between the minima, and one in seven Huang–Rhys factors, moved by 10% or more. Searching 26 crossings in all coordinates changed their barriers by about 20% of their mean, and lowered 5 by over 0.1 eV. In a small cell, VASP's HSE06 repeated 172 sums of the two relaxation energies to 0.3% of their mean in the wider gaps, and to 0.5% in the narrower. In one more it ended in another electronic state, and was 55% higher. A barrier that rests on an extended curve is rough. Searching 47 defects again, with three times the random moves, found a state that was over 0.1 eV lower at 5 of their 154 stable charges (3%), all in oxides.", "definitions": "Q is the mass-weighted distance along the straight line from the higher charge's minimum (x = 0) to the lower's (x = 1). A charge's relaxation energy is its energy at the other's structure above its own minimum. Its phonon energy is from the cell's curvature along Q about that minimum, and its Huang–Rhys factor counts the phonons in its relaxation. A barrier on the curves is the least classical energy at which the two states meet, with the carrier at its band's edge. Tunnelling or a crossing off the line can make a real activation energy far lower, and a repulsive centre's field adds to it. Marcus's is (released − λ)²/4λ, for the mean relaxation energy λ, where the two are within twofold. A capture is inverted if it releases more than the final charge's relaxation energy. Light's energies are vertical ones, between the level and that band's edge. They're given where they lie in the gap and both charges keep the carrier on the defect, and don't show that it glows. A width is at half height, for a Gaussian. It takes one vibration along the line for all those in the cell, and so is narrower than they would give wherever soft and stiff ones both take part. A cross-section is for direct capture by many phonons alone, into one final structure, and is the coefficient over √(3kT/m), with the density-of-states mass. It leaves out capture through excited or hydrogen-like states, other vibrations, Auger capture and light, so a real one can be far larger. The carrier is taken to be in its band, though many oxides trap holes by themselves. A host's atom between the sites, with an empty site beside it, has sometimes just swung aside by about 1 Å, with its bonds whole. A small v is a vacancy.", "notes_with_values_in_HSE06_unless_they_name_another_method": ["In this host HSE06 traps a hole with no defect, about 0.12 eV from its band's edge. So a defect binds one only by as much as its level is deeper than that.", "Some of these results are doubtful; see the notes after them."], "band_gap_eV": {"HSE06": 2.6, "DD-r²SCAN": 3.52, "HISS": 3.55, "r²SCAN": 1.67}, "level_above_valence_band_eV": {"HSE06": 1.7, "DD-r²SCAN": 2.16, "HISS": 2.26, "r²SCAN": 0.93}, "distance_between_the_minima_u½Å": {"HSE06": 1.57, "DD-r²SCAN": 1.64, "HISS": 1.7, "r²SCAN": 1.46}, "longest_move_of_an_atom_Å": {"HSE06": 0.12, "DD-r²SCAN": 0.13, "HISS": 0.14, "r²SCAN": 0.11}, "part_of_each_relaxation_energy_from_ions_beyond_the_cell_eV": 0.22, "states": [{"charge": 2, "net_spin_μB": 0, "structure_in_HSE06": "One Bi lies on a 6-fold site of In, with 6 O at 2.07 to 2.14 Å.", "relaxation_energy_eV": {"HSE06": 0.97, "DD-r²SCAN": 1.05, "HISS": 1.17, "r²SCAN": 0.8}, "phonon_energy_meV": {"HSE06": 53, "DD-r²SCAN": 54, "HISS": 56, "r²SCAN": 51}, "Huang_Rhys_factor": {"HSE06": 17.0, "DD-r²SCAN": 19.0, "HISS": 20.0, "r²SCAN": 15.0}}, {"charge": 1, "net_spin_μB": 1, "structure_in_HSE06": "One Bi lies on a 6-fold site of In, with 6 O at 2.17 to 2.25 Å.", "relaxation_is_a_rough_one_from_an_extended_curve_in": "HSE06, DD-r²SCAN, HISS and r²SCAN", "relaxation_energy_eV": {"HSE06": 0.88, "DD-r²SCAN": 1.0, "HISS": 1.12, "r²SCAN": 0.72}, "phonon_energy_meV": {"HSE06": 49, "DD-r²SCAN": 50, "HISS": 51, "r²SCAN": 46}, "Huang_Rhys_factor": {"HSE06": 17.0, "DD-r²SCAN": 19.0, "HISS": 21.0, "r²SCAN": 14.0}}], "electron_capture": {"reaction": "Bi_In(+2) + e⁻ → Bi_In(+1)", "centre": "attractive", "energy_released_eV": {"HSE06": 0.91, "DD-r²SCAN": 1.36, "HISS": 1.29, "r²SCAN": 0.73}, "barrier_rests_on_an_extended_curve_in": "HSE06, DD-r²SCAN, HISS and r²SCAN", "barrier_on_the_curves_eV": {"HSE06": 0.0, "DD-r²SCAN": 0.04, "HISS": 0.01, "r²SCAN": 0.0}, "Marcus's_barrier_eV": {"HSE06": 0.0, "DD-r²SCAN": 0.03, "HISS": 0.0, "r²SCAN": 0.0}, "absorbed_light_that_frees_the_carrier_eV": {"HSE06": 1.88, "DD-r²SCAN": 2.41, "HISS": 2.46, "r²SCAN": 1.54}, "doubts_on_the_cross_section": "A value over 2.0e-13 cm² passes what s-wave scattering allows at 300 K, so it only shows that the capture is very fast.", "direct_multiphonon_cross_section_at_300_K_cm²": {"HSE06": 5.9e-12, "DD-r²SCAN": 2.7e-12, "HISS": 5.3e-12, "r²SCAN": 5.7e-12}, "its_range_among_the_hybrids_in_decades": 0.3, "in_HSE06": {"coupling_eV_per_u½Å": 0.35, "coupling_taken_at": "Bi_In(+1)", "Sommerfeld_factor_at_300_K": 14.0, "coefficient_at_300_K_cm³_per_s": 0.00015, "cross_section_cm²": {"150 K": 1.3e-11, "450 K": 3.6e-12}, "its_activation_energy_near_300_K_eV": -0.03}}, "hole_capture": {"reaction": "Bi_In(+1) + h⁺ → Bi_In(+2)", "centre": "repulsive", "energy_released_eV": {"HSE06": 1.7, "DD-r²SCAN": 2.16, "HISS": 2.26, "r²SCAN": 0.93}, "barrier_on_the_curves_eV": {"HSE06": 0.15, "DD-r²SCAN": 0.35, "HISS": 0.3, "r²SCAN": 0.01}, "Marcus's_barrier_eV": {"HSE06": 0.16, "DD-r²SCAN": 0.32, "HISS": 0.27, "r²SCAN": 0.01}, "emitted_light_eV": {"HSE06": 0.73, "DD-r²SCAN": 1.11, "HISS": 1.09, "r²SCAN": 0.13}, "its_width_at_0_K_eV": {"HSE06": 0.53, "DD-r²SCAN": 0.54, "HISS": 0.58}, "doubts_on_the_cross_section": "The coupling along the line is very weak, as it is where symmetry forbids it, so other vibrations, or a band just past the edge, may carry the capture. A point charge overstates the repulsion of so heavy or weakly screened a carrier.", "direct_multiphonon_cross_section_at_300_K_cm²": {"HSE06": 1.8e-24, "DD-r²SCAN": "under 1e-24", "HISS": "under 1e-24"}, "in_HSE06": {"coupling_eV_per_u½Å": 0.0036, "coupling_taken_at": "Bi_In(+1)", "Sommerfeld_factor_at_300_K": 3.1e-06, "coefficient_at_300_K_cm³_per_s": 9.5e-18, "cross_section_cm²": {"150 K": "under 1e-24", "450 K": 2.2e-23}, "its_activation_energy_near_300_K_eV": 0.16}}, "agreement_between_methods": {"the_level_lies": {"in the gap's upper half": "HSE06, DD-r²SCAN, HISS and r²SCAN"}, "the_lower_barrier_on_the_curves_is": {"the electron's": "HSE06, DD-r²SCAN and HISS", "neither, within 0.05 eV or both too high": "r²SCAN"}, "the_electron's_capture_is": {"inverted": "HSE06, DD-r²SCAN, HISS and r²SCAN"}, "the_hole's_capture_is": {"inverted": "HSE06, DD-r²SCAN, HISS and r²SCAN"}, "range_of_λ_among_the_hybrids_as_percent_of_its_mean": 22}, "atoms_in_HSE06": {"orbital_that_takes_the_carrier": "By Löwdin's projections at x = 0.5 and one k-point, which can make like atoms differ, it has 24% on Bi1 (mostly s), 10% on O2 (mostly p), 9% on O1 (mostly p), 8% on O6 (mostly p), 8% on O5 (mostly p) and 8% on O3 (mostly p), and 7% on the half of the atoms that is furthest from the defect.", "bonds_and_near_distances_that_change_most_Å_from_+2_to_+1": ["O4–Bi1 2.110 → 2.225", "O3–Bi1 2.110 → 2.225", "O6–Bi1 2.143 → 2.252", "O5–Bi1 2.143 → 2.252", "O1–Bi1 2.072 → 2.172", "O2–Bi1 2.072 → 2.172"], "columns": "atom | place at x = 0, in Å from the defect's middle | move to x = 1, in Å | moments at x = 0 and 1, in μB | Bader charges likewise", "nearest_atoms": ["Bi1 | 0.00 0.00 0.00 | 0.00 0.00 0.03 | 0.00 0.18 | 2.62 2.26", "O1 | -0.93 1.07 1.51 | -0.06 0.07 0.09 | 0.00 0.13 | -1.23 -1.26", "O2 | 0.93 -1.07 1.51 | 0.06 -0.07 0.09 | 0.00 0.13 | -1.23 -1.26", "O3 | 1.29 1.53 -0.67 | 0.05 0.06 -0.08 | 0.00 0.10 | -1.24 -1.26", "O4 | -1.29 -1.53 -0.67 | -0.05 -0.06 -0.09 | 0.00 0.10 | -1.24 -1.26", "O5 | 1.38 -1.14 -1.18 | 0.08 -0.06 -0.01 | 0.00 0.11 | -1.24 -1.27", "O6 | -1.38 1.14 -1.18 | -0.08 0.06 -0.01 | 0.00 0.11 | -1.24 -1.27"]}, "curves_in_HSE06": {"columns": "x | Q in u½Å | the cell's energy in eV above its own minimum, of Bi_In(+2) | of Bi_In(+1). Brackets mark a point that the curve leaves out, as one charge's electrons are changing their state there or before it, and a dash one that wasn't obtained.", "points": ["-1.60 | -2.51 | 2.623 | –", "-1.21 | -1.89 | 1.420 | –", "-0.82 | -1.28 | 0.619 | (1.612)", "-0.42 | -0.66 | 0.154 | (1.058)", "0.00 | 0.00 | 0.000 | (0.619)", "0.25 | 0.39 | 0.051 | 0.373", "0.50 | 0.78 | 0.199 | 0.172", "0.75 | 1.18 | 0.434 | 0.044", "1.00 | 1.57 | 0.748 | 0.000", "1.45 | 2.27 | 1.483 | 0.140", "1.93 | 3.03 | 2.460 | 0.590", "2.45 | 3.85 | (3.565) | 1.383", "3.02 | 4.74 | – | 2.561"]}, "repeats": {"HSE06_in_80_sites_at_one_k_point": {"note": "A relaxation energy is a rough one, from an extended curve.", "level_above_valence_band_eV": 1.68, "distance_u½Å": 1.51, "relaxation_energies_eV": [0.96, 0.88], "barriers_eV": {"electron": 0.0, "hole": 0.15}}, "HSE06_in_320_sites_at_one_k_point": {"note": "A relaxation energy is a rough one, from an extended curve.", "level_above_valence_band_eV": 1.69, "distance_u½Å": 1.65, "relaxation_energies_eV": [0.97, 0.82], "barriers_eV": {"electron": 0.0, "hole": 0.15}, "cross_sections_at_300_K_cm²": {"electron": 7.3e-12, "hole": "under 1e-24"}}}, "host_crystal": {"primitive_cell_Å": ["5.0785 5.0785 5.0785", "5.0785 -5.0785 -5.0785", "-5.0785 5.0785 -5.0785"], "supercell_matrix": [[-1, 1, 0], [-1, -1, -2], [-1, -2, -1]], "nearest_image_Å": 14.4, "means_over_directions_in_r²SCAN": {"optical_permittivity": 4.31, "static_permittivity": 10.5, "mean_longitudinal_optical_phonon_meV": 70}, "masses_of_one_band_and_valley_in_HSE06": {"electron": {"density_of_states": 0.22, "harmonic_mean": 0.22}, "hole": {"density_of_states": 5.0, "harmonic_mean": 4.4}}}, "notes_on_the_results": {"notes_with_values_in_HSE06_unless_they_name_another_method": ["This Bi_In(+2) lies 0.02 eV above the lowest that was found at that charge, which lies on site 1 of In's 2 kinds (6 O at a mean 2.18 Å in the crystal). The level between the two charges' lowest states, which needs a change of site, is at 1.72 eV from the valence band's edge."]}, "run_times": ["HSE06 relaxation and search for lower electronic states in our DFT code, 3 runs (160 atoms): 23 to 31 s each on one H200.", "HSE06 in our DFT code: both charges' relaxations, the points of both curves, and the searches for lower electronic states, 3 runs (80 to 320 atoms): 115 to 656 s each on one H200.", "HSE06 relaxation of the perfect supercell, and band edges in the primitive cell, in our DFT code, 2 runs (80 to 160 atoms): 11 to 18 s each on one H200.", "HSE06 electron–phonon couplings with the band edges in our DFT code, 2 runs (160 to 320 atoms): 253 to 1,007 s each on one H200.", "DD-r²SCAN in our DFT code: both charges' relaxations, the points of both curves, and the searches for lower electronic states (160 atoms): 256 s on one H200.", "DD-r²SCAN relaxation of the perfect supercell, and band edges in the primitive cell, in our DFT code (160 atoms): 17 s on one H100.", "HISS in our DFT code: both charges' relaxations, the points of both curves, and the searches for lower electronic states (160 atoms): 306 s on one H200.", "HISS relaxation of the perfect supercell, and band edges in the primitive cell, in our DFT code (160 atoms): 38 s on one H200.", "r²SCAN in our DFT code: both charges' relaxations, the points of both curves, and the searches for lower electronic states (160 atoms): 898 s on 32 vCPUs (AMD EPYC).", "r²SCAN relaxation of the perfect supercell, and band edges in the primitive cell, in our DFT code (160 atoms): 28 s on 32 vCPUs (AMD EPYC).", "HSE06 relaxation of the perfect supercell, and band edges in the primitive cell, in our DFT code (320 atoms): 21 s on one H100.", "HSE06 search for the two states' crossing in all coordinates, in our DFT code, 2 runs (160 atoms): 230 to 578 s each on one H200.", "two points in the RPA on HSE06's orbitals in our DFT code, in the small cell, 2 runs (80 atoms): 171 to 286 s each on one H200."]}